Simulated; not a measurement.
{"property": "migration barrier of a dopant or an impurity", "host": "LaAlO3", "host_structure": "rhombohedral", "guest": "Co", "defect": "interstitial Co", "charge": 0, "unpaired_electrons": 1, "choice_of_charge": "A rough first look in r²SCAN tried the charges +3, +2, +1 and 0. This one was taken as the lowest of those over part of the gap. It needn't be the stable one at a given Fermi level.", "definition": "The highest point of the lowest path that was found on which the guest can travel without end in at least one direction, counted from the defect's lowest form (a form is a relaxed local minimum), at a fixed charge and spin. As for diffusion in equilibrium, the path needn't pass through that form, though a guest that starts there has to get out of it first. The guest may take a host atom's site while that atom stays beside it (within 3.3 Å for the lowest form, unless the path has a lower one, and about 4.7 Å on the way, or 0.3 Å more in the larger cell). It leaves out the energy to form the defect, and any trapping at others.", "method": "Plane-wave PAW DFT in our DFT code, on the host's r²SCAN lattice, with the supercell fixed and all atoms free. Forms were relaxed from many starts and joined by climbing-image elastic bands, in r²SCAN at 420 eV, in 80 sites with one mean-value k-point. The search then went on from its low forms and hops in 270 sites with the Γ point. In all it took 77 relaxations and 84 bands in r²SCAN. r²SCAN's barrier is from single points on the deciding structures, at 520 eV with one mean-value k-point. HSE06's adds to each of those the change from r²SCAN to HSE06 in the 80-site cell, where both relaxed the forms and the bands. HSE06 had no search of its own. The number of unpaired electrons was held, and a path on which it changes could be lower. There is no zero-point, thermal, spin–orbit or added dispersion term.", "known_errors": "Against measured barriers of interstitials, r²SCAN missed 13 in covalent semiconductors, mostly silicon, by 0.11 eV on average (at worst 0.75 too low); 5 of H, Li and He in TiO₂, SnO₂ and In₂O₃ by 0.42 eV on average (at worst 1.15 too low); and 10 loosely measured ones, most in nitrides, by 0.43 eV on average (at worst 1.15 too low). HSE06 did about as well. None was of a halogen or in HfO₂, ZrO₂ or Al₂O₃, and a measured barrier can include trapping or be along a harder direction. The search can miss a lower form or path. A second one, with other random starts and twice the effort, moved 3 of 97 barriers by over 0.1 eV. VASP, on the same structures, came within 0.02 eV of 18 r²SCAN barriers of closed-shell defects in hosts with a gap, on average, and 0.11 at worst.", "migration_barrier_eV": {"r2SCAN": 1.4, "HSE06": 1.35}, "r2SCAN_barrier_is_for_travel": "in all three dimensions, to within about 0.05 eV", "directions": {"about": "These are r²SCAN's as relaxed, and those by extent count from form A. Directions and planes are in the conventional cell, and stand for their equivalents, which together may span more dimensions than one path does. All but the lowest had a lighter search, and so are upper bounds.", "r2SCAN_barriers_by_extent_of_travel_eV": {"within the (0 0 1) plane": 1.41, "in all three dimensions": 1.43}}, "path": {"about": "Structures and energies here are r²SCAN's as relaxed, before the final single points, and energies count from form A. A letter stands for all of a form's copies by symmetry, and a hop may be taken either way. Up to five of the lowest forms are listed, with those on the path. Other atoms than those named may lie well off their sites.", "forms": {"A": {"r2SCAN_energy_eV": 0.0, "is": "Co between the sites. Nearest to the guest are 4 O at 2.02 to 2.05 Å and 2 La at 2.27 Å."}, "B": {"r2SCAN_energy_eV": 1.32, "is": "Co between the sites. Nearest to the guest are 3 O at 1.85 to 1.98 Å, 1 La at 2.07 Å and 1 Al at 2.11 Å."}, "C": {"r2SCAN_energy_eV": 1.33, "is": "Co between the sites. Nearest to the guest are 3 O at 1.85 to 1.99 Å, 1 La at 2.07 Å and 1 Al at 2.12 Å."}, "D": {"r2SCAN_energy_eV": 1.35, "is": "Co between the sites. Nearest to the guest are 3 O at 1.85 to 1.98 Å, 1 La at 2.07 Å and 1 Al at 2.12 Å."}}, "hops": [{"hop": 1, "between": ["D", "A"], "largest_moves": "Co by 1.8 Å", "r2SCAN_energies_along_it_eV": [1.35, 1.41, 0.53, 0.1, 0.08, 0.07, 0.0]}, {"hop": 2, "between": ["C", "D"], "largest_moves": "O by 0.4 Å, O by 0.4 Å, O by 0.4 Å, O by 0.4 Å, O by 0.4 Å and O by 0.4 Å", "r2SCAN_energies_along_it_eV": [1.33, 1.37, 1.4, 1.37, 1.35]}, {"hop": 3, "between": ["A", "C"], "largest_moves": "Co by 1.5 Å", "r2SCAN_energies_along_it_eV": [0.0, 0.08, 0.08, 1.41, 1.37, 1.38, 1.33], "is_the_highest": true, "its_moments_or_occupations_change_on_the_way": true}], "a_sequence_of_hops_that_repeats": [1, 2, 3, 3, 2, 1], "at_the_highest_saddle": "Nearest to the guest are 2 O at 1.87 to 1.91 Å, 1 La at 2.08 Å, 1 O at 2.14 Å and 1 Al at 2.18 Å.", "in_HSE06": "Its value is from another path than this one, which comes close in r²SCAN."}, "r2SCAN_as_relaxed_by_sites_in_the_supercell_eV": {"80": 1.47, "270": 1.41, "80, for the larger cell's form and saddle": 1.55}, "structures": {"about": "The cells are the host's r²SCAN ones. The atoms are those within 4.5 Å of the guest, in Å from it, as r²SCAN relaxed them. The saddle needn't lie beside the lowest form.", "space_group": "R-3c (167)", "conventional_cell_ang": [[5.368, 0.0, 0.0], [-2.684, 4.649, 0.0], [0.0, 0.0, 13.11]], "supercell_ang": [[-8.052, -4.649, 13.11], [-8.052, 4.649, -13.11], [0.0, -9.297, -13.11]], "lowest_form": ["Co 0.00 0.00 0.00", "O -0.09 -1.60 -1.23", "O 0.08 1.60 1.23", "O 1.52 0.79 -1.12", "O -1.53 -0.79 1.11", "La 1.60 -0.94 1.31", "La -1.60 0.94 -1.31", "Al -1.35 0.78 2.20", "Al 1.35 -0.78 -2.21", "Al 1.35 2.35 0.00", "Al -1.36 -2.35 0.00", "O 0.08 -2.99 1.10", "O -0.09 2.99 -1.11", "O -0.08 -0.15 3.30", "O 2.62 -1.70 -1.09", "O 0.07 0.15 -3.30", "O -2.62 1.70 1.09", "O 2.78 1.68 1.10", "O -2.79 -1.69 -1.10", "O 4.02 -0.75 1.05", "O 2.65 0.08 3.29", "O -4.02 0.74 -1.06", "La -1.35 -2.32 3.27", "La 1.33 -3.86 -1.09", "O -2.66 -0.08 -3.29", "La -1.33 3.87 1.09", "La 1.34 2.32 -3.27", "La 1.34 2.32 3.28", "La 4.03 0.77 -1.10", "La -1.35 -2.32 -3.29", "La -4.03 -0.77 1.09", "O -1.25 2.28 3.36", "O 1.25 -2.28 -3.36", "O 1.26 3.93 1.02", "O -1.26 -3.93 -1.03", "O 2.78 -0.09 -3.25", "O -2.78 0.09 3.24", "O 2.60 3.20 -1.14", "O -2.60 -3.20 1.13", "O 1.48 -2.39 3.37", "O -1.49 2.39 -3.37", "O 2.80 -3.19 1.17", "O -2.81 3.19 -1.17"], "highest_saddle": ["Co 0.00 0.00 0.00", "O -0.96 1.27 0.99", "O 0.39 0.17 -1.86", "La 0.66 -1.83 0.75", "O 1.89 0.91 0.43", "Al 0.65 1.99 -0.62", "O -1.94 -1.35 0.52", "La -2.20 0.11 -1.68", "Al -2.20 0.11 1.75", "O -0.82 -2.37 -1.74", "O -0.80 2.60 -1.51", "O -0.87 -0.63 2.92", "Al 0.54 -1.48 -2.73", "O 1.88 -2.18 -1.55", "La 0.53 1.63 2.80", "O 1.87 -0.77 2.72", "O 0.79 3.35 0.52", "O 1.90 2.41 -1.78", "La 3.17 0.08 -1.61", "Al 3.21 0.10 1.67", "O -3.52 0.80 0.54", "Al -2.13 -2.97 -0.52", "O 3.35 -1.45 0.57", "La -2.19 3.26 0.59", "O -0.78 -3.90 0.53", "O -0.81 -0.83 -3.94", "O -2.47 1.58 2.95", "Al 0.53 -1.45 3.91", "La 0.56 1.66 -3.84", "O 0.38 -3.09 2.86", "O 1.92 -0.62 -3.75", "O 1.98 -3.82 0.71", "O -3.51 -2.14 -1.54", "O 3.04 1.65 2.77", "Al 3.25 -3.02 -0.53", "O -3.53 -0.84 2.65"]}, "warnings_in_any_run_including_those_set_aside": {"cutoff_below_recommended": "The cutoff of 420 eV is below the recommended 500 eV.", "changed_orbitals": "An atom's p, d or f electrons moved to other orbitals or atoms between two SCF runs.", "changed_spin": "The magnetic moment of an atom or the cell changed by 0.3 Bohr magnetons between two SCF runs.", "neb_electronic_states": "The barrier may be based on energies from two different electronic states.", "neb_end_point": "The last end point is at least 0.045 eV higher than another geometry on the same side of the energy maximum, so the barrier from this end point is underestimated."}, "run_times": ["a first look at one charge, with several r²SCAN relaxations side by side, in our DFT code (81 atoms): 309 s on 16 vCPUs (AMD EPYC).", "a stretch of the search, which is many r²SCAN relaxations and elastic bands, in our DFT code, 7 runs (81 to 271 atoms): 5,016 to 10,300 s each on 16 vCPUs (AMD EPYC).", "a stretch of the search, which is many r²SCAN relaxations and elastic bands, in our DFT code (81 atoms): 3,197 s on 32 vCPUs (AMD EPYC).", "r²SCAN single point, in our DFT code, 2 runs (81 atoms): 21 to 26 s each on 16 vCPUs (AMD EPYC).", "r²SCAN single point, at the higher cutoff and on the finer mesh, in our DFT code, 5 runs (271 atoms): 228 to 277 s each on 16 vCPUs (AMD EPYC).", "relaxations in r²SCAN and then in HSE06, in our DFT code (81 atoms): 154 s on 16 vCPUs (AMD EPYC).", "elastic bands in r²SCAN and then in HSE06, with their ends' relaxations, in our DFT code, 4 runs (81 atoms): 1,690 to 2,200 s each on 16 vCPUs (AMD EPYC).", "HSE06 single point, in our DFT code (81 atoms): 128 s on 16 vCPUs (AMD EPYC)."]}